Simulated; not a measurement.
{"formula": "CsAuO", "space_group": "I4/mmm", "property": "band gap under pressure", "method": {"name": "r²SCAN+rVV10, from cells of slightly less and more volume with the shape and atoms relaxed, at 0 K", "program": "dft", "known_error": "In our tests of r²SCAN on nine mostly stiff crystals without moments, the gap's dE/d ln V was on average 1.0 eV from the measured one and its dE/dP 7 meV per GPa, though a soft crystal's error per GPa can be many times that."}, "notes": ["The slopes leave out spin–orbit coupling, which can change them.", "The remaining notes are on the crystal's structure and ground state.", "In our tests on compounds of Rh, Ir, Pd, Pt or Au with oxygen or a halogen, the gap in r²SCAN+rVV10 was typically 30 to 50% narrower than HSE06's, which may itself be too wide."], "caution": "Some of these results are doubtful; see the notes after them.", "values": {"gap_slope_with_pressure_meV_per_GPa": -37.3, "gap_slope_with_log_volume_eV": 1.11, "least_direct_gap_slope_with_log_volume_eV": 0.9, "hydrostatic_bulk_modulus_GPa": 29.7}, "structure": {"cell": {"a": 10.092, "c": 6.137}, "sites": [["Cs", "8i", 0.2981, 0, 0], ["Au", "8h", 0.3532, 0.3532, 0], ["O", "8j", 0.2163, 0.5, 0]], "relaxed_in": "r²SCAN+rVV10", "starting_structure": "a calculated one from the Materials Project"}, "ground_state": {"method": "r²SCAN+rVV10", "program": "dft", "energy_above_hull_meV_per_atom": 0, "band_gap_eV": 1.55, "band_gap_with_spin_orbit_eV": 1.46, "magnetic_order": "none"}, "notes_on_the_results": {"notes": ["With 2% less and more volume (steps of 0.02 in ln V), and the shape and atoms relaxed, the pressure changes by +0.62 and −0.57 GPa, which is a bulk modulus of 29.7 GPa. Each 1% of volume changes a by 0.34% and c by 0.32%.", "The r²SCAN+rVV10 gap changes by −24 meV when squeezed and by +20 meV when stretched, so dE/d ln V is 1.11 eV and dE/dP is −37.3 meV per GPa.", "The least direct gap changes by −19 meV when squeezed and by +17 meV when stretched, so its dE/d ln V is 0.90 eV and its dE/dP is −30.5 meV per GPa.", "A slope of under 1 eV in the volume is within the method's error, so even its sign is unsure.", "The remaining notes are on the crystal's structure and ground state.", "Learned potentials relaxed some other structures of this formula and put them higher, and DFT didn't calculate them, so one may still be lower."]}, "run_times": {"this_property": ["r²SCAN+rVV10 relaxation in a fixed cell, 5 runs (12 atoms, 160 k-points): from 6 s (1 step) to 13 s (4 steps) on 16 vCPUs (AMD EPYC), summing to 49 s.", "r²SCAN+rVV10 single point with band energies, 3 runs (12 atoms, 32 k-points, bands at 34 k-points): 14 to 19 s each on 4 vCPUs (AMD EPYC), summing to 48 s.", "Together these used 16 vCPU-minutes."]}}